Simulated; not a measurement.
{"case": "Bi in place of Si at the interface of GaP on Si(001)", "method": "The results below are calculated by density functional theory, and not measured. Each follows the name of its functional. The learned potential PET-MAD relaxed 106 starting structures. From its lowest and displacements of the best, r²SCAN in our DFT code (PAW, 500 eV, Gaussian smearing of 0.1 eV) relaxed 13 to 0.02 eV/Å on a shifted 3×3 k-mesh, and gave the listed sites' values on 7×7. The cell keeps the clean superlattice's size. HSE06, also in our DFT code, ran on the whole cell at r²SCAN's structures. Its value is its difference from r²SCAN on 3×3, added to r²SCAN's. Taking that on 2×2 instead moves the energies and shifts that are given by up to 0.01 eV. Band edges are the bulk crystal's in the same functional, placed in the cell by the potential at its atoms. For the lower density, only each region's lowest site, and any undistorted rival of a distorted one, were relaxed again by r²SCAN in a wider cell, with spin where they had it and values on 4×4. The meshes leave a change of under about 0.03 eV between the densities unresolved. A site has spin only where a moment is given. Nothing has spin–orbit coupling.", "check_against_measurements": "Eight partition energies, of B, P and As between Si or Ge and SiGe and of Be and Zn at junctions on GaAs and InP, were compared with values worked out from measured concentrations, after scaling to the measured alloy where that differed. r²SCAN had the preferred side right in all eight and missed them by 0.05 eV (root mean square), and HSE06 by 0.07 eV, against 0.12 eV for guessing no preference. Arsenic was tested only against Ge, and the values on Si are means over two ordered alloys, of which that with 25% Ge gave P no preference. No measurement tested the segregation energies to the interface itself, the shifts, the offsets, any interstitial, any other dopant or host, or any other sort of junction.", "numerical_checks": "In 13 cases at such junctions, r²SCAN single points in VASP came within 0.02 eV of our DFT code's for one segregation energy each and any shift, and a finer k-mesh moved those by up to 0.02 eV. A longer search found no lower site for that energy. In eight more, with Li, Na, Cu, Br, Tl, Pb, Sc and Cd, r²SCAN in VASP came within 0.03 eV.", "limits": "This is one ordered interface at 0 K, with one dopant atom in each cell. It has no steps, dislocations, vacancies, clusters or second phases, which can dominate a real sample, and nothing tests whether so much of the dopant would dissolve.", "interface": "Calculated figures here are r²SCAN's, unless another method is named. The cell is a coherent (001) superlattice of 27 Å of Si and 27 Å of GaP, in the diamond and zinc-blende structures, at r²SCAN's lattice constant of Si (a = 5.444 Å). The GaP is compressed by 0.1% in the plane. Each interface has one plane of Si and Ga in a chequered pattern, between a plane of Si and one of P, which keeps it neutral. The atoms and the period were relaxed in r²SCAN from the ideal lattice's sites. No other arrangement was tried, and there are no dislocations.", "definitions": "The segregation energy is that of the cell with Bi on the lowest site found at the interface, less that with it on the lowest found in one side's interior, both in place of Si. It is negative where the dopant prefers the interface, which reaches from about 3.4 Å under the boundary to 3.4 Å over it. The boundary is the height at which Si, below, meets GaP. The energies in sites count from that lowest site at the interface. Every cell is neutral and has one dopant, so in an interior too the dopants form a sheet. Its carriers can pass to the other side, 1 to 2 nm away, so that reference isn't a bulk crystal's at a set Fermi level. The shift is the rise that the dopant gives to the bands of GaP against those of Si, from the electrostatic potential at each side's deep atoms, followed along its slope to the boundary. Only one of the cell's two interfaces is doped. An offset is the edge of GaP less that of Si. Bi was also tried as an interstitial, with DFT only where the potential put that near the lowest. Sites that replace different atoms are compared at the chemical potentials that the crystals Si and GaP set. It wasn't tried in place of Ga or P, where it may lie lower.", "dopant_density_in_1e14_per_cm2": 1.69, "segregation_energy_eV": {"from the interior of Si": {"r2SCAN": 0.05, "HSE06": 0.04}}, "band_offset_shift_eV": {"r2SCAN": null, "HSE06": null}, "lowest_site_at_the_interface": {"relaxed_in": "r2SCAN", "place": "the second atomic layer of Si", "sort": "in place of Si", "height_over_the_boundary_A": -1.4, "neighbours": "3 Si at 2.62 to 2.63 Å and 1 Ga at 2.64 Å", "replaces_atom": 73}, "band_offsets_eV": {"r2SCAN": {"clean": {"valence": -0.71, "conduction": 0.36}}, "HSE06": {"clean": {"valence": -0.76, "conduction": 0.32}}}, "at_a_lower_density_in_r2SCAN": {"dopant_density_in_1e14_per_cm2": 0.84, "segregation_energy_eV": {"from the interior of Si": 0.04}, "band_offset_shift_eV": null, "neighbours_at_the_interface": "3 Si at 2.62 to 2.63 Å and 1 Ga at 2.64 Å"}, "sites": [{"relaxed_in": "r2SCAN", "place": "the interior of Si", "sort": "in place of Si", "height_over_the_boundary_A": -15.0, "neighbours": "4 Si at 2.64 Å", "replaces_atom": 33, "counts_as_the_interface": false, "energy_eV": {"r2SCAN": -0.05, "HSE06": -0.04}}, {"relaxed_in": "r2SCAN", "place": "the seventh atomic layer of Si", "sort": "in place of Si", "height_over_the_boundary_A": -8.1, "neighbours": "4 Si at 2.64 Å", "replaces_atom": 53, "counts_as_the_interface": false, "energy_eV": {"r2SCAN": -0.05}}, {"relaxed_in": "r2SCAN", "place": "the third atomic layer of Si", "sort": "in place of Si", "height_over_the_boundary_A": -2.7, "neighbours": "4 Si at 2.63 to 2.64 Å", "replaces_atom": 69, "counts_as_the_interface": true, "energy_eV": {"r2SCAN": 0.0, "HSE06": 0.01}, "band_offset_shift_eV": {"r2SCAN": null, "HSE06": null}}, {"relaxed_in": "r2SCAN", "place": "the second atomic layer of Si", "sort": "in place of Si", "height_over_the_boundary_A": -1.4, "neighbours": "3 Si at 2.62 to 2.63 Å and 1 Ga at 2.64 Å", "replaces_atom": 73, "counts_as_the_interface": true, "energy_eV": {"r2SCAN": 0.0, "HSE06": 0.0}, "band_offset_shift_eV": {"r2SCAN": null, "HSE06": null}}, {"relaxed_in": "r2SCAN", "place": "the first atomic layer of Si", "sort": "in place of Si", "height_over_the_boundary_A": 0.0, "neighbours": "2 Si at 2.64 Å and 2 P at 2.66 Å", "replaces_atom": 79, "counts_as_the_interface": true, "energy_eV": {"r2SCAN": 0.26}, "band_offset_shift_eV": {"r2SCAN": null}}], "change_in_an_electrons_potential_energy": {"about": "In r²SCAN, with the dopant on that lowest site: the median over the other atoms in slices of 4 Å, against the deep atoms of Si.", "height_over_the_boundary_A": [-25, -22, -18, -14, -10, -5, -2, 2, 5, 10, 14, 18, 22, 26], "eV": [-0.02, 0.0, 0.01, 0.01, -0.04, -0.19, -0.37, -0.38, -0.24, -0.19, -0.15, -0.11, -0.08, -0.04]}, "why_null": ["For r²SCAN's shift, HSE06's shift, the lower density's shift and a shift in sites: the doped cell has a partly filled band or bent bands, so that the shift depends on where it's read."], "structures": {"about": "Cartesian positions in Å, both relaxed in r²SCAN. The doped one has the lowest site at the interface, and began from PET-MAD's relaxed structure. Atoms count from 1.", "cell": [[7.6995, 0.0, 0.0], [0.0, 7.6995, 0.0], [0.0, 0.0, 54.4692]], "boundary_z": 26.53, "clean": ["Si 1.954 0.000 0.697", "Si 5.804 3.850 0.697", "Si 5.744 0.000 0.697", "Si 1.895 3.850 0.697", "Si 1.924 1.925 2.053", "Si 5.774 5.775 2.053", "Si 1.924 5.775 2.053", "Si 5.774 1.925 2.053", "Si 3.849 1.946 3.414", "Si -0.001 5.796 3.414", "Si 3.849 5.754 3.414", "Si -0.001 1.904 3.415", "Si -0.001 0.000 4.793", "Si 3.849 3.850 4.792", "Si 3.849 0.000 4.757", "Si -0.001 3.850 4.757", "Si 1.932 0.000 6.136", "Si 5.782 3.850 6.136", "Si 5.766 0.000 6.136", "Si 1.917 3.850 6.136", "Si 1.924 1.925 7.497", "Si 5.774 5.775 7.497", "Si 1.924 5.775 7.497", "Si 5.774 1.925 7.497", "Si 3.849 1.928 8.858", "Si -0.001 5.778 8.858", "Si 3.849 5.772 8.858", "Si -0.001 1.922 8.857", "Si -0.001 0.000 10.221", "Si 3.849 3.850 10.221", "Si 3.849 0.000 10.216", "Si -0.001 3.850 10.216", "Si 1.925 0.000 11.580", "Si 5.775 3.850 11.580", "Si 5.773 0.000 11.580", "Si 1.923 3.850 11.580", "Si 1.924 1.925 12.941", "Si 5.774 5.775 12.941", "Si 1.924 5.775 12.941", "Si 5.774 1.925 12.941", "Si 3.849 1.924 14.302", "Si -0.001 5.774 14.302", "Si 3.849 5.775 14.302", "Si -0.001 1.926 14.302", "Si -0.001 0.000 15.661", "Si 3.849 3.850 15.661", "Si 3.848 0.000 15.665", "Si -0.001 3.850 15.665", "Si 1.921 0.000 17.024", "Si 5.771 3.850 17.024", "Si 5.776 0.000 17.024", "Si 1.927 3.850 17.024", "Si 1.924 1.925 18.385", "Si 5.774 5.775 18.385", "Si 1.924 5.775 18.385", "Si 5.773 1.925 18.385", "Si 3.849 1.917 19.746", "Si -0.001 5.767 19.746", "Si 3.849 5.783 19.746", "Si -0.001 1.933 19.746", "Si -0.001 0.000 21.089", "Si 3.849 3.850 21.089", "Si 3.849 0.000 21.125", "Si -0.001 3.850 21.125", "Si 1.903 0.000 22.467", "Si 5.753 3.850 22.467", "Si 5.795 0.000 22.467", "Si 1.945 3.850 22.467", "Si 1.924 1.925 23.829", "Si 5.774 5.774 23.829", "Si 1.924 5.775 23.829", "Si 5.774 1.925 23.829", "Si 3.849 1.894 25.184", "Si 0.000 5.745 25.184", "Si 3.849 5.803 25.184", "Si -0.001 1.954 25.185", "Ga -0.001 0.000 26.506", "Ga 3.849 3.849 26.506", "Si 3.849 -0.001 26.549", "Si 0.000 3.850 26.549", "P 1.971 0.000 27.891", "P 5.821 3.850 27.890", "P 5.727 0.000 27.891", "P 1.877 3.849 27.891", "Ga 1.924 1.924 29.258", "Ga 5.774 5.775 29.259", "Ga 1.925 5.774 29.259", "Ga 5.774 1.925 29.258", "P 3.849 1.945 30.623", "P 0.000 5.795 30.623", "P 3.850 5.754 30.623", "P -0.001 1.904 30.623", "Ga 0.000 0.000 32.006", "Ga 3.849 3.850 32.006", "Ga 3.849 0.000 31.971", "Ga 0.000 3.850 31.971", "P 1.932 0.000 33.353", "P 5.782 3.850 33.353", "P 5.767 0.000 33.353", "P 1.917 3.850 33.353", "Ga 1.925 1.925 34.718", "Ga 5.774 5.775 34.718", "Ga 1.925 5.775 34.718", "Ga 5.774 1.925 34.718", "P 3.850 1.927 36.082", "P 0.000 5.777 36.082", "P 3.849 5.773 36.082", "P 0.000 1.923 36.082", "Ga 0.000 0.000 37.448", "Ga 3.849 3.850 37.448", "Ga 3.850 0.000 37.445", "Ga 0.000 3.850 37.445", "P 1.925 0.000 38.811", "P 5.775 3.850 38.811", "P 5.774 0.000 38.811", "P 1.924 3.850 38.811", "Ga 1.924 1.925 40.176", "Ga 5.774 5.775 40.176", "Ga 1.924 5.775 40.176", "Ga 5.774 1.925 40.176", "P 3.849 1.925 41.540", "P 0.000 5.774 41.540", "P 3.849 5.775 41.540", "P 0.000 1.926 41.540", "Ga -0.001 0.000 42.903", "Ga 3.849 3.850 42.903", "Ga 3.849 0.000 42.906", "Ga 0.000 3.850 42.906", "P 1.922 0.000 44.269", "P 5.772 3.850 44.269", "P 5.776 0.000 44.269", "P 1.926 3.850 44.269", "Ga 1.924 1.925 45.634", "Ga 5.774 5.775 45.634", "Ga 1.924 5.775 45.634", "Ga 5.774 1.925 45.634", "P 3.849 1.918 46.998", "P -0.001 5.767 46.998", "P 3.849 5.783 46.998", "P -0.001 1.933 46.998", "Ga 0.000 0.000 48.345", "Ga 3.849 3.850 48.345", "Ga 3.849 0.000 48.380", "Ga -0.001 3.850 48.380", "P 1.904 0.000 49.728", "P 5.753 3.850 49.728", "P 5.794 0.000 49.728", "P 1.945 3.850 49.728", "Ga 1.924 1.925 51.093", "Ga 5.774 5.775 51.093", "Ga 1.924 5.775 51.093", "Ga 5.774 1.925 51.092", "P 3.849 1.878 52.460", "P -0.001 5.728 52.461", "P 3.849 5.822 52.461", "P -0.001 1.972 52.460", "Ga -0.001 0.001 53.845", "Ga 3.849 3.850 53.845", "Si 3.849 0.000 53.802", "Si -0.001 3.850 53.802"], "doped": ["Si 1.952 0.003 0.705", "Si 5.802 3.853 0.705", "Si 5.743 0.003 0.705", "Si 1.893 3.853 0.705", "Si 1.923 1.929 2.057", "Si 5.772 5.778 2.057", "Si 1.923 5.778 2.057", "Si 5.773 1.929 2.057", "Si 3.848 1.951 3.414", "Si -0.002 5.801 3.415", "Si 3.847 5.758 3.414", "Si -0.002 1.909 3.414", "Si -0.002 0.005 4.789", "Si 3.847 3.855 4.789", "Si 3.847 0.006 4.752", "Si -0.002 3.855 4.753", "Si 1.931 0.007 6.128", "Si 5.780 3.856 6.128", "Si 5.764 0.007 6.128", "Si 1.915 3.856 6.128", "Si 1.923 1.932 7.486", "Si 5.772 5.781 7.485", "Si 1.923 5.781 7.485", "Si 5.772 1.932 7.486", "Si 3.847 1.936 8.844", "Si -0.002 5.786 8.840", "Si 3.847 5.779 8.843", "Si -0.002 1.929 8.842", "Si -0.002 0.007 10.201", "Si 3.848 3.858 10.203", "Si 3.848 0.007 10.199", "Si -0.002 3.859 10.195", "Si 1.922 0.008 11.557", "Si 5.775 3.860 11.556", "Si 5.773 0.008 11.557", "Si 1.920 3.860 11.556", "Si 1.920 1.935 12.911", "Si 5.774 5.784 12.917", "Si 1.921 5.784 12.917", "Si 5.776 1.935 12.911", "Si 3.848 1.935 14.260", "Si -0.002 5.784 14.278", "Si 3.848 5.785 14.272", "Si -0.002 1.935 14.273", "Si -0.002 0.012 15.633", "Si 3.848 3.854 15.621", "Si 3.848 0.018 15.622", "Si -0.002 3.857 15.637", "Si 1.928 0.018 16.984", "Si 5.763 3.854 16.987", "Si 5.768 0.018 16.984", "Si 1.932 3.854 16.987", "Si 1.927 1.935 18.356", "Si 5.756 5.787 18.328", "Si 1.940 5.787 18.327", "Si 5.770 1.935 18.356", "Si 3.848 1.926 19.725", "Si -0.002 5.784 19.643", "Si 3.848 5.792 19.714", "Si -0.002 1.942 19.713", "Si -0.002 -0.021 21.020", "Si 3.848 3.863 21.069", "Si 3.848 0.004 21.104", "Si -0.002 3.898 21.041", "Si 1.881 -0.031 22.420", "Si 5.781 3.900 22.411", "Si 5.816 -0.032 22.420", "Si 1.915 3.900 22.411", "Si 1.719 1.941 23.667", "Si 5.787 5.780 23.840", "Si 1.908 5.780 23.840", "Si 5.977 1.940 23.667", "Bi 3.848 1.960 25.205", "Si -0.002 5.745 25.216", "Si 3.848 5.819 25.183", "Si -0.002 1.950 25.230", "Ga -0.002 -0.013 26.554", "Ga 3.848 4.092 26.756", "Si 3.848 -0.163 26.738", "Si -0.002 3.855 26.593", "P 1.943 -0.040 27.990", "P 5.854 3.850 27.995", "P 5.753 -0.040 27.990", "P 1.842 3.850 27.995", "Ga 1.920 1.902 29.343", "Ga 5.800 5.760 29.388", "Ga 1.896 5.760 29.387", "Ga 5.776 1.902 29.344", "P 3.848 1.931 30.699", "P -0.002 5.779 30.765", "P 3.848 5.739 30.708", "P -0.002 1.889 30.709", "Ga -0.002 -0.001 32.115", "Ga 3.848 3.834 32.091", "Ga 3.848 -0.013 32.056", "Ga -0.002 3.822 32.080", "P 1.936 -0.007 33.440", "P 5.775 3.831 33.440", "P 5.760 -0.007 33.440", "P 1.921 3.831 33.440", "Ga 1.928 1.913 34.808", "Ga 5.771 5.762 34.798", "Ga 1.925 5.762 34.798", "Ga 5.767 1.913 34.808", "P 3.848 1.916 36.168", "P -0.002 5.766 36.154", "P 3.848 5.762 36.158", "P -0.002 1.912 36.159", "Ga -0.002 -0.011 37.521", "Ga 3.848 3.842 37.525", "Ga 3.848 -0.013 37.522", "Ga -0.002 3.841 37.517", "P 1.923 -0.010 38.879", "P 5.775 3.842 38.878", "P 5.774 -0.010 38.878", "P 1.921 3.842 38.879", "Ga 1.923 1.917 40.239", "Ga 5.774 5.767 40.241", "Ga 1.922 5.767 40.241", "Ga 5.774 1.917 40.239", "P 3.848 1.918 41.596", "P -0.002 5.768 41.599", "P 3.848 5.769 41.597", "P -0.002 1.919 41.597", "Ga -0.002 -0.006 42.957", "Ga 3.848 3.843 42.956", "Ga 3.848 -0.006 42.960", "Ga -0.002 3.843 42.961", "P 1.921 -0.004 44.316", "P 5.771 3.845 44.316", "P 5.775 -0.004 44.316", "P 1.926 3.845 44.316", "Ga 1.923 1.921 45.677", "Ga 5.773 5.771 45.677", "Ga 1.923 5.771 45.677", "Ga 5.773 1.921 45.677", "P 3.848 1.915 47.035", "P -0.002 5.764 47.034", "P 3.848 5.780 47.035", "P -0.002 1.930 47.035", "Ga -0.002 -0.002 48.378", "Ga 3.848 3.848 48.378", "Ga 3.848 -0.002 48.414", "Ga -0.002 3.848 48.414", "P 1.902 0.000 49.754", "P 5.752 3.850 49.754", "P 5.794 0.000 49.754", "P 1.944 3.850 49.754", "Ga 1.923 1.925 51.115", "Ga 5.773 5.775 51.115", "Ga 1.923 5.775 51.115", "Ga 5.773 1.925 51.115", "P 3.848 1.880 52.476", "P -0.002 5.729 52.476", "P 3.848 5.823 52.476", "P -0.002 1.973 52.476", "Ga -0.002 0.002 53.857", "Ga 3.848 3.852 53.857", "Si 3.848 0.002 53.814", "Si -0.002 3.852 53.814"]}, "run_times": ["r²SCAN relaxation in our DFT code, 17 runs (160 to 320 atoms): 74 to 335 s each on 16 vCPUs (AMD EPYC).", "search of the dopant's sites with the learned potential PET-MAD (160 atoms): 457 s on 16 vCPUs (AMD EPYC).", "r²SCAN single point in our DFT code, 19 runs (160 atoms): 34 to 483 s each on 16 vCPUs (AMD EPYC, Intel Xeon).", "run in our DFT code that needed a larger machine (160 atoms): 222 s on 16 vCPUs (AMD EPYC).", "HSE06 single point in our DFT code (160 atoms): 172 s on 60 vCPUs (Intel Xeon).", "HSE06 single point in our DFT code, 3 runs (160 atoms): 210 to 252 s each on 32 vCPUs (AMD EPYC).", "HSE06 single point in our DFT code, 4 runs (160 atoms): 110 to 215 s each on 16 vCPUs (AMD EPYC).", "r²SCAN single point in our DFT code (320 atoms): 264 s on 60 vCPUs (Intel Xeon).", "r²SCAN single point in our DFT code, 2 runs (320 atoms): 396 to 479 s each on 32 vCPUs (AMD EPYC).", "r²SCAN band edges of a bulk crystal in our DFT code, 4 runs (2 atoms): 4 to 9 s each on 16 vCPUs (AMD EPYC).", "HSE06 band edges of a bulk crystal in our DFT code, 2 runs (2 atoms): 6 to 13 s each on 16 vCPUs (AMD EPYC)."]}